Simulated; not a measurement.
{"formula": "Sr3La4O9", "space_group": "Cc", "property": "Raman spectrum", "method": {"name": "harmonic modes at Γ, from force constants, Born charges and Raman tensors by perturbation theory in r²SCAN, with Placzek's formula for a powder's areas at 532 nm and 300 K, off resonance", "program": "The DFT code, with our own scripts for the modes, their symmetries and their areas", "known_error": "In our tests on 40 insulators, half of 110 measured Raman lines were met within 1.4%, and nine in ten within 7%; the line of largest area was the one that is measured strongest in 8 of 10 crystals (whose spectra we took from memory), and no efficiency was set against a measured one."}, "notes": ["Strongest means of largest area. Widths aren't calculated, and a narrow line may stand taller.", "Only a few kinds of bond are examined in naming a mode's motion, so it may also stretch others.", "Stability away from Γ wasn't calculated.", "The remaining notes are on the crystal's structure and ground state.", "The gap in r²SCAN is typically 20 to 30% too narrow, by our tests."], "caution": "Some of these results are doubtful; see the notes after them.", "values": {"lines_allowed_by_symmetry": 93, "strongest_line_cm-1": 344, "strongest_line_percent_of_area": 6, "strongest_line_efficiency_1e-9_per_cm_per_sr": 26, "total_efficiency_1e-9_per_cm_per_sr": 420, "lines": [{"frequency_cm-1": 27, "symmetry": "A′", "area_percent_of_strongest": null, "kinetic_energy_and_motion": "La 48%, Sr 34%, O 18%"}, {"frequency_cm-1": 58, "symmetry": "A″", "area_percent_of_strongest": 4, "kinetic_energy_and_motion": "La 74%, Sr 19%"}, {"frequency_cm-1": 66, "symmetry": "A″", "area_percent_of_strongest": 3, "kinetic_energy_and_motion": "Sr 57%, La 37%"}, {"frequency_cm-1": 66, "symmetry": "A′", "area_percent_of_strongest": 9, "kinetic_energy_and_motion": "La 81%"}, {"frequency_cm-1": 71, "symmetry": "A″", "area_percent_of_strongest": 5, "kinetic_energy_and_motion": "La 59%, Sr 35%"}, {"frequency_cm-1": 79, "symmetry": "A′", "area_percent_of_strongest": 7, "kinetic_energy_and_motion": "La 53%, Sr 38%"}, {"frequency_cm-1": 81, "symmetry": "A″", "area_percent_of_strongest": 8, "kinetic_energy_and_motion": "La 67%, Sr 26%"}, {"frequency_cm-1": 85, "symmetry": "A′", "area_percent_of_strongest": 5, "kinetic_energy_and_motion": "La 63%, Sr 34%"}, {"frequency_cm-1": 85, "symmetry": "A″", "area_percent_of_strongest": 4, "kinetic_energy_and_motion": "La 58%, Sr 35%"}, {"frequency_cm-1": 87, "symmetry": "A′", "area_percent_of_strongest": 32, "kinetic_energy_and_motion": "La 66%, Sr 30%"}, {"frequency_cm-1": 89, "symmetry": "A′", "area_percent_of_strongest": 35, "kinetic_energy_and_motion": "La 55%, Sr 38%"}, {"frequency_cm-1": 95, "symmetry": "A′", "area_percent_of_strongest": 27, "kinetic_energy_and_motion": "La 48%, Sr 44%"}, {"frequency_cm-1": 98, "symmetry": "A″", "area_percent_of_strongest": "<1", "kinetic_energy_and_motion": "La 68%, Sr 27%"}, {"frequency_cm-1": 103, "symmetry": "A′", "area_percent_of_strongest": 48, "kinetic_energy_and_motion": "La 53%, Sr 42%"}, {"frequency_cm-1": 109, "symmetry": "A″", "area_percent_of_strongest": 4, "kinetic_energy_and_motion": "Sr 46%, La 46%"}, {"frequency_cm-1": 114, "symmetry": "A′", "area_percent_of_strongest": 4, "kinetic_energy_and_motion": "Sr 62%, La 33%"}, {"frequency_cm-1": 114, "symmetry": "A″", "area_percent_of_strongest": "<1", "kinetic_energy_and_motion": "La 50%, Sr 40%"}, {"frequency_cm-1": 125, "symmetry": "A″", "area_percent_of_strongest": 5, "kinetic_energy_and_motion": "La 79%, Sr 16%"}, {"frequency_cm-1": 126, "symmetry": "A′", "area_percent_of_strongest": 4, "kinetic_energy_and_motion": "La 61%, Sr 38%"}, {"frequency_cm-1": 127, "symmetry": "A″", "area_percent_of_strongest": 4, "kinetic_energy_and_motion": "Sr 67%, La 26%"}, {"frequency_cm-1": 130, "symmetry": "A″", "area_percent_of_strongest": 3, "kinetic_energy_and_motion": "La 78%"}, {"frequency_cm-1": 133, "symmetry": "A′", "area_percent_of_strongest": "<1", "kinetic_energy_and_motion": "Sr 65%, La 32%"}, {"frequency_cm-1": 134, "symmetry": "A″", "area_percent_of_strongest": 5, "kinetic_energy_and_motion": "Sr 73%, La 16%"}, {"frequency_cm-1": 139, "symmetry": "A″", "area_percent_of_strongest": "<1", "kinetic_energy_and_motion": "La 68%, Sr 24%"}, {"frequency_cm-1": 147, "symmetry": "A″", "area_percent_of_strongest": 1, "kinetic_energy_and_motion": "Sr 50%, La 42%"}, {"frequency_cm-1": 154, "symmetry": "A″", "area_percent_of_strongest": 2, "kinetic_energy_and_motion": "Sr 70%, La 27%"}, {"frequency_cm-1": 160, "symmetry": "A′", "area_percent_of_strongest": 4, "kinetic_energy_and_motion": "La 46%, Sr 42%"}, {"frequency_cm-1": 165, "symmetry": "A″", "area_percent_of_strongest": "<1", "kinetic_energy_and_motion": "Sr 55%, La 43%"}, {"frequency_cm-1": 166, "symmetry": "A″", "area_percent_of_strongest": 7, "kinetic_energy_and_motion": "La 51%, Sr 42%"}, {"frequency_cm-1": 166, "symmetry": "A′", "area_percent_of_strongest": 21, "kinetic_energy_and_motion": "Sr 66%, La 27%"}, {"frequency_cm-1": 169, "symmetry": "A′", "area_percent_of_strongest": 4, "kinetic_energy_and_motion": "Sr 54%, La 24%, O 22%; stretches Sr–O"}, {"frequency_cm-1": 177, "symmetry": "A′", "area_percent_of_strongest": 6, "kinetic_energy_and_motion": "La 63%, Sr 24%"}, {"frequency_cm-1": 179, "symmetry": "A′", "area_percent_of_strongest": 13, "kinetic_energy_and_motion": "Sr 49%, La 30%, O 21%; stretches Sr–O"}, {"frequency_cm-1": 182, "symmetry": "A″", "area_percent_of_strongest": 5, "kinetic_energy_and_motion": "O 41%, Sr 32%, La 27%; stretches Sr–O"}, {"frequency_cm-1": 187, "symmetry": "A′", "area_percent_of_strongest": 13, "kinetic_energy_and_motion": "Sr 48%, La 35%, O 17%"}, {"frequency_cm-1": 190, "symmetry": "A′", "area_percent_of_strongest": 7, "kinetic_energy_and_motion": "La 60%, Sr 30%"}, {"frequency_cm-1": 191, "symmetry": "A″", "area_percent_of_strongest": 3, "kinetic_energy_and_motion": "Sr 38%, La 32%, O 30%"}, {"frequency_cm-1": 198, "symmetry": "A′", "area_percent_of_strongest": 7, "kinetic_energy_and_motion": "O 73%, Sr 18%; stretches Sr–O"}, {"frequency_cm-1": 202, "symmetry": "A′", "area_percent_of_strongest": 8, "kinetic_energy_and_motion": "La 48%, O 36%, Sr 17%"}, {"frequency_cm-1": 206, "symmetry": "A″", "area_percent_of_strongest": 6, "kinetic_energy_and_motion": "O 39%, La 32%, Sr 29%"}, {"frequency_cm-1": 209, "symmetry": "A″", "area_percent_of_strongest": 3, "kinetic_energy_and_motion": "O 62%, La 24%; stretches Sr–O and La–O"}, {"frequency_cm-1": 213, "symmetry": "A′", "area_percent_of_strongest": 10, "kinetic_energy_and_motion": "O 69%, La 27%; stretches La–O and Sr–O"}, {"frequency_cm-1": 216, "symmetry": "A″", "area_percent_of_strongest": 31, "kinetic_energy_and_motion": "O 82%; stretches Sr–O and La–O"}, {"frequency_cm-1": 217, "symmetry": "A′", "area_percent_of_strongest": 11, "kinetic_energy_and_motion": "O 79%; stretches Sr–O"}, {"frequency_cm-1": 223, "symmetry": "A″", "area_percent_of_strongest": 2, "kinetic_energy_and_motion": "O 77%; stretches Sr–O and La–O"}, {"frequency_cm-1": 228, "symmetry": "A″", "area_percent_of_strongest": 9, "kinetic_energy_and_motion": "O 81%; stretches La–O and Sr–O"}, {"frequency_cm-1": 229, "symmetry": "A′", "area_percent_of_strongest": 21, "kinetic_energy_and_motion": "O 81%, La 16%"}, {"frequency_cm-1": 236, "symmetry": "A″", "area_percent_of_strongest": 19, "kinetic_energy_and_motion": "O 85%; stretches Sr–O"}, {"frequency_cm-1": 239, "symmetry": "A′", "area_percent_of_strongest": 31, "kinetic_energy_and_motion": "O 82%; stretches Sr–O and La–O"}, {"frequency_cm-1": 241, "symmetry": "A′", "area_percent_of_strongest": 87, "kinetic_energy_and_motion": "O 95%; stretches Sr–O and La–O"}, {"frequency_cm-1": 246, "symmetry": "A″", "area_percent_of_strongest": 5, "kinetic_energy_and_motion": "O 89%; stretches Sr–O"}, {"frequency_cm-1": 252, "symmetry": "A′", "area_percent_of_strongest": 16, "kinetic_energy_and_motion": "O 90%; stretches La–O"}, {"frequency_cm-1": 255, "symmetry": "A″", "area_percent_of_strongest": 16, "kinetic_energy_and_motion": "O 91%; stretches La–O"}, {"frequency_cm-1": 259, "symmetry": "A′", "area_percent_of_strongest": 18, "kinetic_energy_and_motion": "O 92%; stretches La–O"}, {"frequency_cm-1": 260, "symmetry": "A″", "area_percent_of_strongest": 2, "kinetic_energy_and_motion": "O 89%; stretches La–O and Sr–O"}, {"frequency_cm-1": 262, "symmetry": "A′", "area_percent_of_strongest": 23, "kinetic_energy_and_motion": "O 85%; stretches La–O and Sr–O"}, {"frequency_cm-1": 270, "symmetry": "A″", "area_percent_of_strongest": 22, "kinetic_energy_and_motion": "O 95%; stretches Sr–O and La–O"}, {"frequency_cm-1": 272, "symmetry": "A′", "area_percent_of_strongest": 57, "kinetic_energy_and_motion": "O 88%; stretches Sr–O and La–O"}, {"frequency_cm-1": 274, "symmetry": "A′", "area_percent_of_strongest": 68, "kinetic_energy_and_motion": "O 93%; stretches La–O and Sr–O"}, {"frequency_cm-1": 276, "symmetry": "A″", "area_percent_of_strongest": 34, "kinetic_energy_and_motion": "O 81%, La 17%; stretches La–O"}, {"frequency_cm-1": 280, "symmetry": "A″", "area_percent_of_strongest": 83, "kinetic_energy_and_motion": "O 88%; stretches La–O"}, {"frequency_cm-1": 280, "symmetry": "A′", "area_percent_of_strongest": 44, "kinetic_energy_and_motion": "O 85%; stretches La–O and Sr–O"}, {"frequency_cm-1": 287, "symmetry": "A″", "area_percent_of_strongest": 5, "kinetic_energy_and_motion": "O 88%; stretches La–O and Sr–O"}, {"frequency_cm-1": 289, "symmetry": "A′", "area_percent_of_strongest": 8, "kinetic_energy_and_motion": "O 92%; stretches La–O and Sr–O"}, {"frequency_cm-1": 294, "symmetry": "A″", "area_percent_of_strongest": 10, "kinetic_energy_and_motion": "O 97%; stretches Sr–O and La–O"}, {"frequency_cm-1": 296, "symmetry": "A′", "area_percent_of_strongest": 10, "kinetic_energy_and_motion": "O 95%; stretches Sr–O"}, {"frequency_cm-1": 303, "symmetry": "A′", "area_percent_of_strongest": 14, "kinetic_energy_and_motion": "O 93%; stretches La–O"}, {"frequency_cm-1": 304, "symmetry": "A″", "area_percent_of_strongest": 36, "kinetic_energy_and_motion": "O 94%; stretches La–O and Sr–O"}, {"frequency_cm-1": 305, "symmetry": "A′", "area_percent_of_strongest": 68, "kinetic_energy_and_motion": "O 95%; stretches La–O"}, {"frequency_cm-1": 309, "symmetry": "A″", "area_percent_of_strongest": 20, "kinetic_energy_and_motion": "O 97%; stretches Sr–O and La–O"}, {"frequency_cm-1": 310, "symmetry": "A′", "area_percent_of_strongest": 87, "kinetic_energy_and_motion": "O 96%; stretches La–O"}, {"frequency_cm-1": 315, "symmetry": "A″", "area_percent_of_strongest": 5, "kinetic_energy_and_motion": "O 93%; stretches La–O and Sr–O"}, {"frequency_cm-1": 318, "symmetry": "A′", "area_percent_of_strongest": 2, "kinetic_energy_and_motion": "O 93%; stretches Sr–O and La–O"}, {"frequency_cm-1": 325, "symmetry": "A″", "area_percent_of_strongest": 5, "kinetic_energy_and_motion": "O 98%; stretches La–O and Sr–O"}, {"frequency_cm-1": 325, "symmetry": "A′", "area_percent_of_strongest": 13, "kinetic_energy_and_motion": "O 97%; stretches La–O and Sr–O"}, {"frequency_cm-1": 337, "symmetry": "A″", "area_percent_of_strongest": 20, "kinetic_energy_and_motion": "O 99%; stretches La–O"}, {"frequency_cm-1": 344, "symmetry": "A″", "area_percent_of_strongest": 100, "kinetic_energy_and_motion": "O 98%; stretches La–O"}, {"frequency_cm-1": 356, "symmetry": "A′", "area_percent_of_strongest": 12, "kinetic_energy_and_motion": "O 98%; stretches La–O"}, {"frequency_cm-1": 369, "symmetry": "A″", "area_percent_of_strongest": 7, "kinetic_energy_and_motion": "O 99%; stretches La–O"}, {"frequency_cm-1": 370, "symmetry": "A′", "area_percent_of_strongest": 31, "kinetic_energy_and_motion": "O 97%; stretches La–O"}, {"frequency_cm-1": 385, "symmetry": "A″", "area_percent_of_strongest": 1, "kinetic_energy_and_motion": "O 98%; stretches Sr–O"}, {"frequency_cm-1": 387, "symmetry": "A′", "area_percent_of_strongest": 1, "kinetic_energy_and_motion": "O 98%; stretches La–O and Sr–O"}, {"frequency_cm-1": 409, "symmetry": "A″", "area_percent_of_strongest": 5, "kinetic_energy_and_motion": "O 96%; stretches Sr–O and La–O"}, {"frequency_cm-1": 416, "symmetry": "A′", "area_percent_of_strongest": 76, "kinetic_energy_and_motion": "O 99%; stretches Sr–O and La–O"}, {"frequency_cm-1": 422, "symmetry": "A′", "area_percent_of_strongest": 44, "kinetic_energy_and_motion": "O 99%; stretches Sr–O"}, {"frequency_cm-1": 434, "symmetry": "A″", "area_percent_of_strongest": 6, "kinetic_energy_and_motion": "O 97%; stretches Sr–O"}, {"frequency_cm-1": 469, "symmetry": "A′", "area_percent_of_strongest": 54, "kinetic_energy_and_motion": "O 99%; stretches La–O"}, {"frequency_cm-1": 474, "symmetry": "A″", "area_percent_of_strongest": 7, "kinetic_energy_and_motion": "O 98%; stretches La–O"}, {"frequency_cm-1": 495, "symmetry": "A″", "area_percent_of_strongest": 1, "kinetic_energy_and_motion": "O 95%; stretches La–O"}, {"frequency_cm-1": 497, "symmetry": "A′", "area_percent_of_strongest": 39, "kinetic_energy_and_motion": "O 99%; stretches La–O"}, {"frequency_cm-1": 506, "symmetry": "A″", "area_percent_of_strongest": 1, "kinetic_energy_and_motion": "O 96%; stretches La–O"}, {"frequency_cm-1": 513, "symmetry": "A′", "area_percent_of_strongest": 2, "kinetic_energy_and_motion": "O 100%; stretches La–O"}, {"frequency_cm-1": 514, "symmetry": "A″", "area_percent_of_strongest": "<1", "kinetic_energy_and_motion": "O 94%; stretches La–O"}], "optical_modes_by_where_symmetry_allows_them": {"Raman and infrared": "46A′ + 47A″"}, "mean_electronic_permittivity": 4.2}, "structure": {"cell": {"a": 11.781, "b": 7.293, "c": 13.427, "beta": 115.21}, "sites": [["Sr", "4a", 0, 0.0652, 0], ["Sr", "4a", 0.0964, 0.1603, 0.276], ["Sr", "4a", 0.1809, 0.4188, 0.9453], ["La", "4a", 0.0961, 0.3593, 0.6592], ["La", "4a", 0.3056, 0.1249, 0.5674], ["La", "4a", 0.3541, 0.3124, 0.225], ["La", "4a", 0.376, 0.1292, 0.863], ["O", "4a", 0.0643, 0.1377, 0.847], ["O", "4a", 0.0927, 0.2656, 0.4725], ["O", "4a", 0.1281, 0.3467, 0.1071], ["O", "4a", 0.1983, 0.0576, 0.682], ["O", "4a", 0.2924, 0.4299, 0.8196], ["O", "4a", 0.3316, 0.1756, 0.3971], ["O", "4a", 0.3696, 0.1863, 0.0443], ["O", "4a", 0.3823, 0.4195, 0.622], ["O", "4a", 0.481, 0.0244, 0.7516]], "relaxed_in": "r²SCAN", "starting_structure": "a calculated one from the Materials Project"}, "ground_state": {"method": "r²SCAN", "program": "dft", "energy_above_hull_meV_per_atom": 38, "magnetic_order": "none"}, "notes_on_the_results": {"notes": ["Its lines under 50 cm⁻¹ aren't counted among the strongest, in the shares or in the efficiencies. They lie close to the laser's own line, and their areas go nearly as the inverse square of an unsure frequency. As calculated, and in percent of the strongest line above 50 cm⁻¹, the area is 41 at 27 cm⁻¹.", "The line at 241 cm⁻¹ is 87% as strong as the strongest, so a small error could make them change places.", "In the vibration at 344 cm⁻¹, with the largest move of an atom taken as 0.1 Å, the first-order changes of length include −0.09 to +0.09 Å for La–O (2.33 to 2.67 Å long, and changing most at 2.42) and −0.09 to +0.09 Å for Sr–O (2.47 to 2.80 Å long, and changing most at 2.62).", "For the three strongest lines above 50 cm⁻¹, the sites with at least 15% of the kinetic energy are: O7 (20%) and O4 (20%) in the A″ line at 344 cm⁻¹; O4 (18%) in the A′ line at 241 cm⁻¹; O5 (40%) in the A′ line at 310 cm⁻¹. An element's sites are numbered in the structure's order.", "Polar modes are given at their transverse frequencies, with only the Raman area that is scattered within about 15 cm⁻¹ of those. Their longitudinal and oblique waves scatter at other frequencies, up to 542 cm⁻¹, and are left out of the lines, the total and the shares."]}, "run_times": {"this_property": ["r²SCAN DFPT Γ-point phonons, permittivity and Born charges with their ground state (32 atoms, 24 k-points, further k-points of its own for the field's response): 3.4 min on 16 vCPUs (AMD EPYC).", "r²SCAN DFPT Raman tensors and χ⁽²⁾ with their ground state (32 atoms, 18 k-points, further k-points of its own for the field's response): 2.6 min on 16 vCPUs (AMD EPYC).", "Together these used 97 vCPU-minutes."]}}